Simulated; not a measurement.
{"formula": "FeP3O9", "space_group": "P2_12_12_1", "property": "effective masses", "method": {"name": "r²SCAN+U without spin–orbit coupling or phonons, as the bare bands' conductivity masses, averaged over each edge's carriers at 300 K", "program": "The DFT code and BoltzTraP2 26.3.1"}, "notes": ["A carrier's mass is the harmonic mean over directions.", "The distance to the next band is the least at one k-point, among the states within 0.1 eV of the edge.", "The moments are held in their order, which a real crystal may have lost at 300 K. Another order, even of nearly the same energy, can halve or double a heavy mass.", "Values are capped at 50 mₑ. A heavier mass is only rough, and the interpolation's noise can make it far too light.", "These masses can depend strongly on the U, and with the same U two codes differed by a quarter in one of our tests. Real carriers in such a crystal may hop as small polarons, which are left out.", "Coordinates of k are in the reciprocal axes of the conventional cell.", "The remaining notes are on the crystal's structure and ground state.", "In our tests on oxides, the gap in r²SCAN with a U missed measured ones by 0.5 eV on average, and was about as often too wide as too narrow.", "r²SCAN+U can choose the wrong magnetic order, or give one to a crystal that really has none."], "caution": "Some of these results are doubtful; see the notes after them.", "values": {"electron_mass_mₑ": "over 50", "electron_masses_by_direction_mₑ": {"along b": "over 50", "along a": "over 50", "along c": "over 50"}, "electron_density_of_states_mass_mₑ": 32, "effective_density_of_conduction_states_at_300_K_per_cm3": 4.6e+21, "conduction_bottom_at": "zone-boundary point k = (0.5, 0, 0)", "distance_to_the_next_conduction_band_of_its_spin_eV": 0.0, "hole_mass_mₑ": 17, "hole_masses_by_direction_mₑ": {"along a": 12, "along b": 17, "along c": 31}, "hole_density_of_states_mass_mₑ": 13, "effective_density_of_valence_states_at_300_K_per_cm3": 1.1e+21, "valence_top_at": "zone-boundary point k = (0, 0, 0.5)", "distance_to_the_next_valence_band_of_its_spin_eV": 0.0}, "structure": {"cell": {"a": 8.403, "b": 8.496, "c": 8.55}, "sites": [["Fe", "4a", 0.133, 0.1407, 0.1466], ["P", "4a", 0.0333, 0.6788, 0.6906], ["P", "4a", 0.181, 0.5124, 0.1879], ["P", "4a", 0.2021, 0.1946, 0.5493], ["O", "4a", 0.042, 0.2239, 0.6455], ["O", "4a", 0.0941, 0.1223, 0.9165], ["O", "4a", 0.1, 0.5952, 0.32], ["O", "4a", 0.1001, 0.3731, 0.1184], ["O", "4a", 0.1345, 0.8128, 0.6375], ["O", "4a", 0.1442, 0.5349, 0.7439], ["O", "4a", 0.1549, 0.1619, 0.3852], ["O", "4a", 0.1907, 0.9146, 0.1359], ["O", "4a", 0.2197, 0.6339, 0.0513]], "relaxed_in": "r²SCAN+U (U = 2.5 eV on Fe)", "starting_structure": "a calculated one from the Alexandria database"}, "ground_state": {"method": "r²SCAN+U", "program": "dft", "energy_above_hull_meV_per_atom": 8, "magnetic_order": "antiferromagnetic"}, "notes_on_the_results": {"notes": ["The conduction band comes within 0.02 eV of its bottom at the zone-boundary point k = (0, 0, 0.5) too.", "Electrons, whose edge lies at the zone-boundary point k = (0.5, 0, 0): 140 mₑ along b, 670 along a and 1400 along c, with a harmonic mean of 310. Their band comes within 0.02 eV of that edge at the zone-boundary point k = (0, 0, 0.5), where the gap counts as direct. Their density-of-states mass, with all bands and valleys, is 32.3 mₑ. At the edge's own wavevector, the next band of its spin lies 0.03 eV higher. Among the states within 0.1 eV of the edge, that vertical distance falls to zero.", "The remaining notes are on the crystal's structure and ground state.", "The crystal lies 8 meV per atom above another structure of this formula, a measured one (COD 1520966) in space group Cc."], "on_the_method": {"known_error": "We have no test on magnets or on bands as narrow as its electrons' and holes', whose masses depend strongly on the functional and the U, and whose real carriers often hop as small polarons."}}, "run_times": {"this_property": ["r²SCAN+U single point with band energies, 8 runs (52 atoms, 72 k-points, spin-polarised): from 53 s (bands at 2 k-points) to 4.1 min (bands at 208 k-points) on 16 vCPUs (AMD EPYC), summing to 23 min.", "BoltzTraP2, band interpolation and Boltzmann transport (52 atoms, 36 bands, 263 irreducible k-points): 8 s on 4 vCPUs (Intel Xeon).", "Together these used 6.2 vCPU-hours."]}}